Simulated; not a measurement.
{"formula": "Tl3Cu2HgF9", "space_group": "P-3m1", "property": "magnetic ground state among collinear orders", "method": {"name": "r²SCAN", "program": "dft", "known_error": "On oxides and halides that come out as metals without a U in our tests, it told rightly whether a magnet has a net moment or is an antiferromagnet in 25 of 44, and gave moments to 32 of 38 that have no magnetic order. Its competing phases and elements may have used any of our builds. Put on one zero, their energies agreed within 0.13 meV per atom in nine of ten, but about one magnetic run in fifty ended in another state."}, "notes": ["The moments are spins alone, and a site's is that within a sphere whose radius is about 0.4 of its atom's shortest bond.", "A label such as F1 counts that element's sites, in the structure's order.", "The values with spin–orbit coupling rest on a further run, with no atom moved and the spins started along c. All the others leave it out.", "Without a U, r²SCAN can turn an insulating oxide or halide with moments into a metal.", "r²SCAN can give a metal moments that are too large, or that the real one lacks, and can choose the wrong order."], "caution": "Some of these results are doubtful; see the notes after them.", "structure": {"cell": {"a": 5.934, "c": 7.389}, "sites": [["Tl", "1a", 0, 0, 0], ["Tl", "2d", "1/3", "2/3", 0.3294], ["Cu", "2d", "1/3", "2/3", 0.8509], ["Hg", "1b", 0, 0, 0.5], ["F", "3e", 0.5, 0, 0], ["F", "6i", 0.1769, 0.8231, 0.6899]], "relaxed_in": "r²SCAN", "starting_structure": "a calculated one from the Alexandria database"}, "values": {"magnetic_order": "ferromagnetic", "kind_of_order_is_decided_in_this_method": true, "net_moment_μB_per_formula_unit": 2.0, "magnetisation_T": 0.1, "site_moments_μB": {"Cu": 0.76, "F1": 0.08, "F2": 0.04}, "spin_polarisation_at_fermi_level_percent": -100, "whole_band_gap_of_the_insulating_spin_eV": 2.9, "with_spin_orbit": {"sizes_of_spin_moments_μB": {"Cu": 0.76}, "net_spin_moment_μB_per_formula_unit": 1.99}, "without_it_on_the_same_k_points": {"sizes_of_spin_moments_μB": {"Cu": 0.77}, "net_spin_moment_μB_per_formula_unit": 2.0}, "list_of_orders": [{"order": "parallel spins", "energy_meV_per_magnetic_atom": 0}, {"order": "spins opposed in none of the Cu–Cu pairs at 4.07 Å and all at 6.22 Å", "energy_meV_per_magnetic_atom": 8.8}, {"order": "spins opposed in 1/6 of the Cu–Cu pairs at 4.07 Å and 1/3 at 6.22 Å", "energy_meV_per_magnetic_atom": 18.1}, {"order": "spins opposed in 1/3 of the Cu–Cu pairs at 4.07 Å and 1/3 at 6.22 Å", "energy_meV_per_magnetic_atom": 25}, {"order": "spins opposed in all of the Cu–Cu pairs at 4.07 Å and none at 6.22 Å", "energy_meV_per_magnetic_atom": 108}]}, "ground_state": {"method": "r²SCAN", "program": "dft", "energy_above_hull_meV_per_atom": 32}, "notes_on_the_results": {"notes": ["By their coarse meshes of k-points, the list's energies can be several meV off.", "The polarisation is averaged over about 0.1 eV, and is negative since it favours the minority spin.", "The pairs that F bridges at over 140° are Cu–F–Cu at 4.07 Å (180°).", "This is the lowest state found from ten collinear starts. The list's distances and energies, per Cu, are from rougher runs with fewer k-points, on the structure relaxed from parallel spins. With the two compared states relaxed and with the full k-points, the best other state (spins opposed in 1/6 of the pairs at 4.07 Å and 1/3 at 6.22 Å) lies 4.2 meV per Cu higher. The list leaves out further states, from +30 up.", "The best other state, which lay at +18.1 meV per Cu in the rougher runs, has relaxed into a structure that differs from the ground state's by shifts of up to 0.12 Å. A start with parallel spins that is relaxed from there reaches no clearly lower form.", "The Cu ions lie on a symmetry axis and, by a rough count from the net moment, may have their d level partly filled, and no run started from a Jahn–Teller distortion that alternates from ion to ion. So r²SCAN could have missed a gap that needs such a distortion, or an order of the orbitals or charges.", "The ground state's Fermi level lies about 0.8 eV below a gap of about 1.3 eV, with 2 holes between them for every 15 atoms. It is a half-metal, with its gap in the majority spin."]}}